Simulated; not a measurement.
{"property": "capture of carriers at a defect's level", "host": "α-Al₂O₃", "formula": "Al2O3", "space_group": "R-3c", "defect": "P on a site of O", "symbol": "P_O", "level": "(+3/+2)", "method": "Every value is calculated by DFT, and not measured, in our plane-wave PAW DFT code. Each is under its method's name: the screened hybrid HSE06; DD-r²SCAN, which is r²SCAN with a share of 1/ε∞ = 0.322 of unscreened exact exchange; the middle-range hybrid HISS; or plain r²SCAN, whose gap is too narrow. The cell has 190 sites, on r²SCAN's lattice, with one mean-value k-point and smooth cutoffs centred on 510 eV (HSE06 and HISS) and 540 eV (DD-r²SCAN and r²SCAN). Each charge's start came from a search of many sites, shapes and spins in r²SCAN and HSE06. HSE06 relaxed those starts. To find two states that a downhill path joins, one charge's structure is then given the other charge and relaxed. Each method relaxed both states at those spins, and followed each along the line through the minima, with closed shells kept unpolarised. Lower electronic states were searched for at both minima's structures, and not at the other points. The points take a looser SCF tolerance than the default, which moved a test's energy by under 0.2 meV. Where the carrier leaves its orbital on the defect, the difference of the two curves is extended as a straight line. Levels have Kumagai and Oba's correction (Phys. Rev. B 89, 195205), and count from that method's own band edges. The ions beyond the cell are added, as a second vibration that a point charge displaces, to the relaxation energies, Huang–Rhys factors, light, barriers and cross-sections. Cross-sections follow Alkauskas, Yan and Van de Walle (Phys. Rev. B 90, 075202), on each method's anharmonic curves. All take HSE06's electron–phonon coupling with the bands within 26 meV of the edge, uncorrected for the cell's charge, and a point charge's Sommerfeld factor at HSE06's harmonic mean mass. That analysis is by our own code. There is no spin–orbit coupling, dispersion term, vibrational entropy or narrowing of the gap by vibrations.", "lab_check": {"result": "This kind missed most of the marks that were set before it was compared with measurements. Only its levels passed. The figures are HSE06's, mostly for Si, Ge and GaN, and no gate oxide or silicon nitride was checked.", "levels": "Passed in HSE06 and DD-r²SCAN, and missed in the other two. 55 of 57 were found, and missed by 0.13 eV on average (10% of the gap), and by up to 0.67. DD-r²SCAN's missed by 0.13, HISS's by 0.18 and r²SCAN's by 0.28. Differences within a host missed by 0.14 eV, which is 90% of their mean size, though those over 0.2 eV had the right sign in 93% of pairs. The only three in oxides (Ga₂O₃ and ZnO) were all about 0.4 eV too shallow (34 to 71% of their depth). HSE06's gaps of GaN and AlN are 8% too narrow, and the other hybrids' 5 to 16% too wide. Oxides' gaps may be further off.", "relaxation_energies": "Missed. 20 were too large by 0.17 eV on average (53% of the measured mean), as an offset and not a factor, and the other hybrids' were larger still. In GaN about 0.07 eV of that comes from how the measured ones are defined. Changes within a host were good to 28%, and those over 0.1 eV had the right sign in 96% of pairs. Ten phonon energies were 37% too low, largely as they leave out the ions beyond the cell.", "light": "Missed. All 16 energies were too low, by 0.45 eV on average (17%; DD-r²SCAN's missed by 12% and HISS's by 11%) and by up to 1.3 in ZnO, though changes over 0.2 eV within a host all had the right sign. Ten widths in GaN were within 11% on average, but their order was unreliable.", "cross_sections": "Missed badly. 30 of 44 got a value. The 16 that release under three times their relaxation energy were off by a median factor of 10, and by up to 10⁵. The other 14 were off by a median factor of about 6,000, and by up to 10¹⁰ or more, nearly all too low, as were all 7 at attractive centres.", "barriers": "Missed. The cross-sections' own had a value for only 11, which missed by 0.02 eV on average, or as much as their size. Of the 16 classical barriers on the curves, 8 were under 0.1 eV, and the rest were 0.12 to 2.3 eV. So a high barrier or a small cross-section here doesn't show that the real capture is slow."}, "known_error": "A random sample, of 69 levels of 25 defects, was repeated in HSE06 in a cell about twice as large, at one k-point. In gaps over 2 eV the levels moved by 0.3% of the gap on average, the relaxation energies by 1.5% of their mean and the barriers by 5% of theirs. In narrower gaps those were 1.3%, 7% and 27%, the last mostly in a few cases. Cross-sections typically moved under twofold, but at worst by over 10⁵ (in Ge). By the later, fuller set of those repeats, about one in nine distances between the minima, and one in seven Huang–Rhys factors, moved by 10% or more. Searching 26 crossings in all coordinates changed their barriers by about 20% of their mean, and lowered 5 by over 0.1 eV. In a small cell, VASP's HSE06 repeated 172 sums of the two relaxation energies to 0.3% of their mean in the wider gaps, and to 0.5% in the narrower. In one more it ended in another electronic state, and was 55% higher. A barrier that rests on an extended curve is rough. Searching 47 defects again, with three times the random moves, found a state that was over 0.1 eV lower at 5 of their 154 stable charges (3%), all in oxides.", "definitions": "Q is the mass-weighted distance along the straight line from the higher charge's minimum (x = 0) to the lower's (x = 1). A charge's relaxation energy is its energy at the other's structure above its own minimum. Its phonon energy is from the cell's curvature along Q about that minimum, and its Huang–Rhys factor counts the phonons in its relaxation. A barrier on the curves is the least classical energy at which the two states meet, with the carrier at its band's edge. Tunnelling or a crossing off the line can make a real activation energy far lower, and a repulsive centre's field adds to it. Marcus's is (released − λ)²/4λ, for the mean relaxation energy λ, where the two are within twofold. A capture is inverted if it releases more than the final charge's relaxation energy. Light's energies are vertical ones, between the level and that band's edge. They're given where they lie in the gap and both charges keep the carrier on the defect, and don't show that it glows. A width is at half height, for a Gaussian. It takes one vibration along the line for all those in the cell, and so is narrower than they would give wherever soft and stiff ones both take part. A cross-section is for direct capture by many phonons alone, into one final structure, and is the coefficient over √(3kT/m), with the density-of-states mass. It leaves out capture through excited or hydrogen-like states, other vibrations, Auger capture and light, so a real one can be far larger. The carrier is taken to be in its band, though many oxides trap holes by themselves. A host's atom between the sites, with an empty site beside it, has sometimes just swung aside by about 1 Å, with its bonds whole. A small v is a vacancy.", "notes_with_values_in_HSE06_unless_they_name_another_method": ["Some of these results are doubtful; see the notes after them."], "band_gap_eV": {"HSE06": 8.11, "DD-r²SCAN": 10.15, "HISS": 9.45, "r²SCAN": 7.15}, "level_above_valence_band_eV": {"HSE06": 3.2, "DD-r²SCAN": 4.24, "HISS": 3.88, "r²SCAN": 2.25}, "distance_between_the_minima_u½Å": {"HSE06": 3.48, "DD-r²SCAN": 3.58, "HISS": 3.6, "r²SCAN": 3.5}, "longest_move_of_an_atom_Å": {"HSE06": 0.46, "DD-r²SCAN": 0.47, "HISS": 0.48, "r²SCAN": 0.46}, "part_of_each_relaxation_energy_from_ions_beyond_the_cell_eV": 0.39, "states": [{"charge": 3, "net_spin_μB": 0, "structure_in_HSE06": "One Al lies between the sites, with 4 O at 1.71 to 1.94 Å and 1 P at 2.17 Å. One P lies between the sites, with 2 O at 1.66 to 1.70 Å and 1 Al at 2.17 Å. A 6-fold site of Al is empty, 1.19 Å from the Al and 1.01 Å from the P. A 4-fold site of O is empty, 2.81 Å from the Al and 1.20 Å from the P. The two empty sites are 1.86 Å apart. Those two atoms are 2.17 Å apart.", "relaxation_energy_eV": {"HSE06": 2.45, "DD-r²SCAN": 2.72, "HISS": 2.77, "r²SCAN": 2.18}, "phonon_energy_meV": {"HSE06": 59, "DD-r²SCAN": 62, "HISS": 62, "r²SCAN": 56}, "Huang_Rhys_factor": {"HSE06": 39.0, "DD-r²SCAN": 41.0, "HISS": 42.0, "r²SCAN": 36.0}}, {"charge": 2, "net_spin_μB": 1, "structure_in_HSE06": "One Al lies between the sites, with 4 O at 1.72 to 2.10 Å and 1 P at 2.18 Å. One P lies 0.90 Å from a 4-fold site of O, with 1 O at 1.69 Å and 1 Al at 2.18 Å. Those two atoms are 2.18 Å apart.", "relaxation_energy_eV": {"HSE06": 2.6, "DD-r²SCAN": 2.76, "HISS": 2.78, "r²SCAN": 2.58}, "phonon_energy_meV": {"HSE06": 40, "DD-r²SCAN": 40, "HISS": 40, "r²SCAN": 40}, "Huang_Rhys_factor": {"HSE06": 59.0, "DD-r²SCAN": 62.0, "HISS": 63.0, "r²SCAN": 59.0}}], "electron_capture": {"reaction": "P_O(+3) + e⁻ → P_O(+2)", "centre": "attractive", "energy_released_eV": {"HSE06": 4.92, "DD-r²SCAN": 5.9, "HISS": 5.56, "r²SCAN": 4.9}, "barrier_on_the_curves_eV": {"DD-r²SCAN": "not found, as too few points count"}, "Marcus's_barrier_eV": {"HSE06": 0.56, "DD-r²SCAN": 0.92, "HISS": 0.7, "r²SCAN": 0.67}, "emitted_light_eV": {"HSE06": 2.31, "DD-r²SCAN": 3.15, "HISS": 2.78, "r²SCAN": 2.32}, "its_width_at_0_K_eV": {"HSE06": 0.76, "DD-r²SCAN": 0.77, "HISS": 0.78, "r²SCAN": 0.77}, "absorbed_light_that_frees_the_carrier_eV": {"HSE06": 7.37, "DD-r²SCAN": 8.63, "HISS": 8.33, "r²SCAN": 7.08}, "doubts_on_the_cross_section": "With the coupling at P_O(+3) instead, HSE06 gives under 1e-24 cm². An attractive centre often captures much faster through its hydrogen-like states.", "direct_multiphonon_cross_section_at_300_K_cm²": {"HSE06": 4.5e-21, "HISS": 1.3e-23, "r²SCAN": 4.8e-21}, "its_range_among_the_hybrids_in_decades": 2.5, "in_HSE06": {"coupling_eV_per_u½Å": 0.019, "coupling_taken_at": "P_O(+2)", "Sommerfeld_factor_at_300_K": 30.0, "coefficient_at_300_K_cm³_per_s": 8.4e-14, "cross_section_cm²": {"150 K": 3.9e-21, "450 K": 1.1e-20}, "its_activation_energy_near_300_K_eV": 0.04}}, "hole_capture": {"reaction": "P_O(+2) + h⁺ → P_O(+3)", "centre": "repulsive", "energy_released_eV": {"HSE06": 3.2, "DD-r²SCAN": 4.24, "HISS": 3.88, "r²SCAN": 2.25}, "barrier_on_the_curves_eV": {"r²SCAN": 0.0}, "Marcus's_barrier_eV": {"HSE06": 0.04, "DD-r²SCAN": 0.21, "HISS": 0.11, "r²SCAN": 0.0}, "emitted_light_eV": {"HSE06": 0.74, "DD-r²SCAN": 1.52, "HISS": 1.12, "r²SCAN": 0.07}, "its_width_at_0_K_eV": {"DD-r²SCAN": 0.68, "HISS": 0.68}, "absorbed_light_that_frees_the_carrier_eV": {"HSE06": 5.8, "DD-r²SCAN": 7.0, "HISS": 6.66, "r²SCAN": 4.83}, "doubts_on_the_cross_section": "A point charge overstates the repulsion of so heavy or weakly screened a carrier.", "direct_multiphonon_cross_section_at_300_K_cm²": {"HSE06": 9.8e-22, "DD-r²SCAN": "under 1e-24", "HISS": 6.6e-23, "r²SCAN": 1.6e-20}, "in_HSE06": {"coupling_eV_per_u½Å": 0.0091, "coupling_taken_at": "P_O(+3)", "Sommerfeld_factor_at_300_K": 5.9e-06, "coefficient_at_300_K_cm³_per_s": 7.8e-15, "cross_section_cm²": {"150 K": 1.9e-23, "450 K": 7.6e-21}, "its_activation_energy_near_300_K_eV": 0.14}}, "agreement_between_methods": {"the_level_lies": {"in the gap's lower half": "HSE06, DD-r²SCAN, HISS and r²SCAN"}, "the_lower_barrier_on_the_curves_is": {"the hole's": "HSE06, HISS and r²SCAN"}, "the_electron's_capture_is": {"inverted": "HSE06, DD-r²SCAN, HISS and r²SCAN"}, "the_hole's_capture_is": {"inverted": "HSE06, DD-r²SCAN, HISS and r²SCAN"}, "range_of_λ_among_the_hybrids_as_percent_of_its_mean": 9}, "atoms_in_HSE06": {"orbital_that_takes_the_carrier": "By Löwdin's projections at x = 0.5 and one k-point, which can make like atoms differ, it has 46% on P1 (mostly p), 18% on O2 (mostly p), 9% on Al2 (mostly p) and 6% on O8 (mostly p), and 1% on the half of the atoms that is furthest from the defect.", "bonds_and_near_distances_that_change_most_Å_from_+3_to_+2": ["O2–P1 1.701 → 2.388", "Al7–O2 2.113 → 1.827", "Al6–O2 2.064 → 1.873", "Al1–O6 1.936 → 2.102", "O7–Al4 1.841 → 1.991", "O1–Al6 2.117 → 2.205"], "columns": "atom | place at x = 0, in Å from the defect's middle | move to x = 1, in Å | moments at x = 0 and 1, in μB | Bader charges likewise", "nearest_atoms": ["P1 | 0.26 0.56 0.42 | -0.09 0.31 -0.32 | 0.00 0.46 | 0.69 -0.17", "Al1 | -0.83 -1.24 -0.12 | 0.11 0.13 0.03 | 0.00 0.01 | 2.53 2.52", "O1 | -0.84 1.05 1.57 | 0.02 0.05 -0.11 | 0.00 0.02 | -1.66 -1.64", "O2 | 1.30 -0.13 1.57 | 0.10 -0.17 0.20 | 0.00 0.13 | -1.63 -1.62", "O3 | -2.15 -0.29 -0.65 | 0.00 0.00 0.02 | 0.00 0.01 | -1.74 -1.73", "O4 | 0.63 -2.05 -0.59 | 0.01 0.00 0.01 | 0.00 0.00 | -1.73 -1.73", "O5 | -0.90 -1.69 1.62 | 0.01 0.03 -0.02 | 0.00 0.00 | -1.71 -1.72", "O6 | -1.64 -2.95 -0.54 | 0.02 -0.01 0.00 | 0.00 0.00 | -1.73 -1.73", "Al2 | -0.26 2.54 -1.50 | -0.02 0.02 0.00 | 0.00 0.07 | 2.56 2.55", "Al3 | 2.32 1.03 -1.97 | 0.00 0.02 0.03 | 0.00 0.01 | 2.57 2.57", "Al4 | 2.46 1.20 0.83 | -0.11 -0.18 0.08 | 0.00 0.07 | 2.57 2.56", "Al5 | -0.06 -3.31 0.85 | -0.01 0.02 -0.02 | 0.00 0.00 | 2.58 2.58", "O7 | 2.91 2.30 -0.57 | -0.01 -0.05 0.02 | 0.00 0.01 | -1.74 -1.73", "Al6 | -0.17 -0.36 3.00 | 0.10 -0.02 -0.08 | 0.00 0.01 | 2.59 2.59", "O8 | -1.81 2.25 -0.56 | -0.10 0.05 -0.05 | 0.00 0.07 | -1.71 -1.69", "Al7 | 2.27 -1.77 2.50 | -0.01 0.02 -0.01 | 0.00 0.01 | 2.59 2.59"]}, "curves_in_HSE06": {"columns": "x | Q in u½Å | the cell's energy in eV above its own minimum, of P_O(+3) | of P_O(+2). Brackets mark a point that the curve leaves out, as one charge's electrons are changing their state there or before it, and a dash one that wasn't obtained.", "points": ["-0.54 | -1.87 | 2.662 | (6.805)", "-0.43 | -1.49 | 1.451 | 5.364", "-0.30 | -1.06 | 0.633 | 4.123", "-0.21 | -0.72 | 0.260 | 3.369", "0.00 | 0.00 | 0.000 | 2.209", "0.25 | 0.87 | 0.231 | 1.243", "0.50 | 1.74 | 0.738 | 0.562", "0.75 | 2.61 | 1.367 | 0.143", "1.00 | 3.48 | 2.058 | 0.000", "1.25 | 4.34 | 2.797 | 0.148", "1.50 | 5.20 | 3.641 | 0.630", "1.72 | 5.98 | (4.638) | 1.454", "1.92 | 6.68 | (5.910) | 2.653"]}, "host_crystal": {"primitive_cell_Å": ["-4.7596 0.0000 0.0000", "2.3798 -4.1219 0.0000", "-2.3798 1.3740 4.3321"], "supercell_matrix": [[-2, -3, -1], [0, 2, -1], [3, 0, -1]], "nearest_image_Å": 12.7, "means_over_directions_in_r²SCAN": {"optical_permittivity": 3.1, "static_permittivity": 10.1, "mean_longitudinal_optical_phonon_meV": 108}, "masses_of_one_band_and_valley_in_HSE06": {"electron": {"density_of_states": 0.38, "harmonic_mean": 0.38}, "hole": {"density_of_states": 2.1, "harmonic_mean": 0.9}}}, "notes_on_the_results": {"notes_with_values_in_HSE06_unless_they_name_another_method": ["This P_O(+3) lies 1.01 eV above the lowest that was found at that charge, and so is metastable. The level between the two charges' lowest states is at 4.21 eV from the valence band's edge.", "In P_O(+3), P has left its site.", "P_O(+2) is never the lowest charge (a negative U), by at least 0.73 eV: +3 and +1 are equal at 3.47 eV from the valence band's edge."]}, "run_times": ["HSE06 relaxation and search for lower electronic states in our DFT code, 4 runs (190 atoms): 18 to 27 s each on one H100.", "HSE06 in our DFT code: both charges' relaxations, the points of both curves, and the searches for lower electronic states (190 atoms): 164 s on one H100.", "HSE06 relaxation of the perfect supercell, and band edges in the primitive cell, in our DFT code (190 atoms): 22 s on one H200.", "HSE06 electron–phonon couplings with the band edges in our DFT code (190 atoms): 108 s on one H100.", "DD-r²SCAN in our DFT code: both charges' relaxations, the points of both curves, and the searches for lower electronic states (190 atoms): 231 s on one H100.", "DD-r²SCAN relaxation of the perfect supercell, and band edges in the primitive cell, in our DFT code (190 atoms): 14 s on one H200.", "HISS in our DFT code: both charges' relaxations, the points of both curves, and the searches for lower electronic states (190 atoms): 205 s on one H100.", "HISS relaxation of the perfect supercell, and band edges in the primitive cell, in our DFT code (190 atoms): 28 s on one H200.", "r²SCAN in our DFT code: both charges' relaxations, the points of both curves, and the searches for lower electronic states (190 atoms): 1,143 s on 32 vCPUs (Intel Xeon).", "r²SCAN relaxation of the perfect supercell, and band edges in the primitive cell, in our DFT code (190 atoms): 12 s on 32 vCPUs (AMD EPYC)."]}